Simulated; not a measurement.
{"formula": "MgZn2Al", "space_group": "Cmcm", "property": "orbital make-up of the electronic states", "method": {"name": "r²SCAN, with Löwdin's projections of the states", "program": "our DFT code", "known_error": "In our tests on 61 crystals, our DFT code and VASP agreed within 0.05 eV on a centre and 1 point on a share nine times in ten, but another choice of orbitals often changes a share by 10 to 60% of itself, and typically moves a centre by 0.1 eV, or by 0.3 for an early metal's d and 0.7 for a metal's p."}, "notes": ["Our DFT code projects the states on free atoms' orbitals, made orthogonal by Löwdin's method, and our own script averages over energy, so counts and shares are approximate.", "A shell's centre is the mean energy of the middle 80% of its filled states, over all its element's atoms, and its marks are the means around their 10% and 90% points. Its count includes its share of the bonds, so a formally empty shell has one too.", "In our tests against measurement (in arXiv:1505.05245 and arXiv:2007.11150), r²SCAN put the d states of Zn and Cd 1.6 to 3.2 eV too high.", "Energies are from the Fermi level, and states are counted down to −17 eV. A shell may have gaps between its marks, so its centre is a mean and needn't be a level. Weight in a distant band can pull a mark far out, and the centre too.", "Densities of states are of both spins, and are converged to about 5%, except beside narrow peaks and in dips. Those at the Fermi level are averaged over about 0.1 eV, so beside a steep edge they take in its tail."], "caution": "Some of these results are doubtful; see the notes after them.", "structure": {"cell": {"a": 4.146, "b": 9.8, "c": 6.715}, "sites": [["Mg", "4c", 0, 0.0731, 0.25], ["Zn", "8f", 0, 0.3764, 0.0587], ["Al", "4c", 0, 0.7819, 0.25]], "relaxed_in": "r²SCAN", "starting_structure": "a calculated one from the Alexandria database"}, "values": {"filled_shells": {"Zn 3d": {"electrons_per_atom": 10.0, "centre_eV": -7.74, "lower_mark_eV": -8.1, "upper_mark_eV": -7.3}, "Al 3p": {"electrons_per_atom": 3.6, "centre_eV": -3.23, "lower_mark_eV": -7.4, "upper_mark_eV": -0.6}}, "states_at_the_fermi_level_per_eV_per_atom": 0.18, "mean_states_per_eV_per_atom_in_ranges_from_the_fermi_level": {"−1.5 to 0 eV": 0.33, "−0.3 to 0 eV": 0.22, "0 to 0.3 eV": 0.18, "0 to 1.5 eV": 0.27}, "shares_at_the_fermi_level_percent": {"Al 3p": 45, "Zn 3d": 2, "the rest": 54}, "states_at_the_fermi_level_per_eV_per_atom_of_its_element": {"Zn 3d": 0.007, "Al 3p": 0.32}}, "ground_state": {"method": "r²SCAN", "program": "our DFT code", "energy_above_hull_meV_per_atom": 99, "magnetic_order": "none"}, "notes_on_the_results": {"notes": ["Within 1.5 eV of the Fermi level the density of states, per eV and atom and averaged over about 0.1 eV, is highest (0.38) at −0.55 eV. Within 1.5 eV of the Fermi level it is lowest (0.18) at +0.15 eV.", "The rest of the states lies in shells that aren't named, such as most elements' outer s, or in no orbital, as between the atoms. At the Fermi level it is so large that the named shells are a poor description. Most metals' empty p shells aren't projected on, so their neighbours' counts and shares take in part of that weight."]}, "run_times": {"this_property": ["Our DFT code, r²SCAN single point with density of states (8 atoms, 486 k-points, 2,890-point k-mesh for the density of states): 20 s on 16 vCPUs (Intel Xeon)."]}}